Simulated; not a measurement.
{"formula": "CaIn5", "space_group": "Cmmm", "property": "plasma frequency and Fermi velocity", "method": {"name": "r²SCAN", "program": "The DFT code and BoltzTraP2 26.3.1", "known_error": "In our tests on 28 metals, its plasma frequencies missed the measured ones by 13% in the median and were mostly too high, most of all in the magnets Fe and FeSn, at 1.7 and 2.6 times the measured."}, "notes": ["BoltzTraP2 interpolated the bands from 4020 irreducible k-points. The sums over the Fermi surface are at 300 K, without spin–orbit coupling. The plasma frequency is Drude's, unscreened. All electrons are taken to have one mean free path λ, which isn't calculated. Correlations that make electrons heavier are left out."], "structure": {"cell": {"a": 4.78, "b": 13.731, "c": 4.766}, "sites": [["Ca", "2a", 0, 0, 0], ["In", "2c", 0.5, 0, 0.5], ["In", "4i", 0, 0.3269, 0], ["In", "4j", 0, 0.1704, 0.5]], "relaxed_in": "r²SCAN", "starting_structure": "a calculated one from the Alexandria database"}, "values": {"plasma_frequency_eV": 6.18, "rms_fermi_velocity_1e5_m_per_s": 9.85, "resistivity_times_mean_free_path_1e-16_ohm_m2": 13.6, "lowest_plasma_frequency_eV": 5.04, "highest_plasma_frequency_eV": 6.77, "resistivity_times_mean_free_path_along_best_axis_1e-16_ohm_m2": 12.0, "resistivity_times_mean_free_path_along_worst_axis_1e-16_ohm_m2": 17.9}, "ground_state": {"method": "r²SCAN", "program": "dft", "energy_above_hull_meV_per_atom": 47, "magnetic_order": "none"}, "notes_on_the_results": {"notes": ["The plasma frequency is 6.77 eV along c, 6.58 along a and 5.04 along b, with a root mean square of 6.18. On their own k-mesh, these sums have 0.39 states per eV and atom at the Fermi level.", "The resistivity times λ is 12.0 × 10⁻¹⁶ Ω m² along c, 12.4 along a and 17.9 along b, with a harmonic mean of 13.6."]}, "run_times": {"this_property": ["r²SCAN single point with band energies (6 atoms, 256 k-points, bands at 99 k-points): 16 s on 4 vCPUs (AMD EPYC).", "r²SCAN single point with band energies, 9 runs (6 atoms, 256 k-points): from 8 s (bands at 228 k-points) to 26 s (bands at 2,010 k-points) on 16 vCPUs (AMD EPYC), summing to 2.3 min.", "BoltzTraP2, band interpolation and Boltzmann transport, 4 runs (6 atoms, 5 bands): from 10 s (602 irreducible k-points) to 21 s (1,539 irreducible k-points) on 4 vCPUs (AMD EPYC), summing to 55 s.", "BoltzTraP2, band interpolation and Boltzmann transport (6 atoms, 5 bands, 4,020 irreducible k-points): 61 s on 32 vCPUs (AMD EPYC).", "Together these used 74 vCPU-minutes."]}}